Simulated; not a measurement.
{"formula": "Ni14CuIn", "space_group": "Amm2", "property": "electric field gradients and quadrupole couplings", "method": {"name": "r²SCAN", "program": "our DFT code", "known_error": "In our tests on 74 crystals, none a known magnet or with a U, 83 quadrupole couplings lay typically 10% from the measured ones, but small ones can be far off, and in four salts with nearly degenerate d orbitals Fe's Mössbauer splittings were mostly 1.6 to 3 times too large."}, "notes": ["The gradients are for atoms at rest. Vzz is the tensor's principal value of largest size. A coupling is the size of eQVzz/h, for the isotope's tabulated quadrupole moment Q (Stone, IAEA, INDC(NDS)-0833, 2021). A site's number counts its element's sites in the structure's order.", "Spin–orbit coupling is left out, which can move the gradients at and beside In. In our tests it moved some heavy elements' by next to nothing, and Bi's in Bi₂Se₃ by over half.", "The gradients are those of the magnetic state, whose order, uneven filling of the orbitals or slight distortion can give a site a gradient or an asymmetry that the structure's symmetry forbids. Where it makes a site's atoms differ, the largest is given. An NQR line leaves out the hyperfine field of that order, which would split it.", "The remaining notes are on the crystal's structure and ground state.", "r²SCAN can give a metal moments that are too large, or that the real one lacks, and can choose the wrong order."], "caution": "Some of these results are doubtful; see the notes after them.", "values": {"sites": {"Ni1": {"Vzz_1e21_V_per_m2": 1.94, "asymmetry": 0.33, "isotope": "61Ni", "quadrupole_coupling_size_MHz": 7.6, "highest_NQR_line_MHz": 3.87}, "Ni2": {"Vzz_1e21_V_per_m2": 1.12, "asymmetry": 0.79, "isotope": "61Ni", "quadrupole_coupling_size_MHz": 4.4, "highest_NQR_line_MHz": 2.42}, "Ni3": {"Vzz_1e21_V_per_m2": -0.75, "asymmetry": 0.86, "isotope": "61Ni", "quadrupole_coupling_size_MHz": 2.93, "highest_NQR_line_MHz": 1.64}, "Ni4": {"Vzz_1e21_V_per_m2": -1.16, "asymmetry": 0.26, "isotope": "61Ni", "quadrupole_coupling_size_MHz": 4.54, "highest_NQR_line_MHz": 2.29}, "Ni5": {"Vzz_1e21_V_per_m2": -0.53, "asymmetry": 0.72, "isotope": "61Ni", "quadrupole_coupling_size_MHz": 2.06, "highest_NQR_line_MHz": 1.11}, "Ni6": {"Vzz_1e21_V_per_m2": -2.01, "asymmetry": 0.56, "isotope": "61Ni", "quadrupole_coupling_size_MHz": 7.89, "highest_NQR_line_MHz": 4.15}, "Ni7": {"Vzz_1e21_V_per_m2": -1.72, "asymmetry": 0.75, "isotope": "61Ni", "quadrupole_coupling_size_MHz": 6.74, "highest_NQR_line_MHz": 3.67}, "Cu": {"Vzz_1e21_V_per_m2": 2.89, "asymmetry": 0.53, "Vzz_axis": "along b (towards a neighbouring In)", "isotope": "63Cu", "quadrupole_coupling_size_MHz": 15.4, "highest_NQR_line_MHz": 8.04}, "In": {"Vzz_1e21_V_per_m2": -3.31, "asymmetry": 0.0, "isotope": "115In", "quadrupole_coupling_size_MHz": 61.8, "highest_NQR_line_MHz": 10.3}}}, "structure": {"cell": {"a": 8.202, "b": 5.01, "c": 8.68}, "sites": [["Ni", "2a", 0, 0, 0], ["Ni", "2a", 0, 0, 0.5006], ["Ni", "4c", 0.2416, 0, 0.163], ["Ni", "4c", 0.2489, 0, 0.6656], ["Ni", "4d", 0, 0.2489, 0.7483], ["Ni", "4e", 0.5, 0.2501, 0.083], ["Ni", "8f", 0.2396, 0.246, 0.9176], ["Cu", "2b", 0.5, 0, 0.835], ["In", "2b", 0.5, 0, 0.3334]], "relaxed_in": "r²SCAN", "starting_structure": "a guess, made by putting other elements into a known structure and scaling its cell"}, "ground_state": {"method": "r²SCAN", "program": "our DFT code", "energy_above_hull_meV_per_atom": 80, "magnetic_order": "ferromagnetic"}, "notes_on_the_results": {"notes": ["By Löwdin's projections, Cu's d orbitals hold 9.75 electrons, and dxy + dx²−y² − (dxz + dyz)/2 − dz² is +0.03, with z along the axis of Vzz. These counts move charge from anions to cations, so they compare only between sites with like neighbours, and to about 0.03 electron. A positive imbalance makes Vzz more positive, but uneven p orbitals, which aren't counted, often outweigh it.", "The gradient at Ni1, Ni2, Ni3, Ni4, Ni5, Ni6 and Ni7 is less sure than the known error says. In our repeats of gradients over 0.3 × 10²¹ V/m² that passed our other checks, our DFT code's and VASP's sizes differed by over a quarter at 17 of 48 sites of Ni and 12 of 44 of Ir, against 4% of all others.", "At Ni1, Ni2, Ni3, Ni4, Ni5, Ni6, Ni7 and In, a coarser mesh of k-points may change the gradient by up to a quarter, or by 0.04 × 10²¹ V/m² where it is small.", "Where the asymmetry is near 1, Vzz's sign and axis say little."]}, "run_times": {"this_property": ["Our DFT code, r²SCAN single point with electric field gradients, 2 runs (16 atoms, spin-polarised): 4.8 min (500 k-points) and 11 min (1,024 k-points) on 16 vCPUs (Intel Xeon).", "Our DFT code, r²SCAN single point (16 atoms, 1,296 k-points, spin-polarised): 8.7 min on 16 vCPUs (Intel Xeon).", "Together these used 6.5 vCPU-hours."]}}